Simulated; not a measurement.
{"material": "amorphous SiO₂/largely crystalline HfO₂ with an oxide layer of 50% Sr and 50% V", "family": "dipole layers between amorphous silica and largely crystalline hafnia", "design": {"dopant": "V", "codopant": "Sr", "share": 50}, "added_cations_1e14_per_cm2": {"Sr": 3.63, "V": 3.63}, "method": "Learned potentials made this structure. NEP89 quenched the two films, and PET-MAD relaxed them, and then, with every mass set to 25 u, melted the middle of the stack at 5000 K, held it at 3200 K for 4.5 ps, cooled it to 1400 K in 9 ps and then to 100 K, and relaxed it. r²SCAN at 500 eV (PAW, Γ point, dipole correction) then relaxed it for up to 12 steps, towards 0.12 eV/Å. Atoms tagged 0 stayed where the potentials put them, and those tagged 2 moved as one body. The undoped stacks' and crystalline oxides' values were calculated beforehand in the DFT code, with the same PAW files. A threshold shift is the vacuum step of a blank, which is the same stack with a layer of HfO₂, less this stack's.", "check_against_measurements": "This method missed its check: for six elements, differences between mean shifts were 0.32 V off, where 0.25 was allowed and predicting no change gives 0.44. That supports a large change's direction, and not its size. The other quantities are unchecked. Measured with Sr alone, in other stacks: the most negative of five caps of unknown dose (Kirsch et al., Applied Physics Letters, 2008), whose shifts were 0.25 to 0.6 V in size (Sivasubramani et al., VLSI Symposium 2007). No measured shift was compared for V.", "limits": "There is no silicon channel, gate metal or fixed charge, and the layer was put at the interface by hand. The potentials have no explicit long-range electrostatics. PET-MAD's energies favour large dipoles more than r²SCAN's do, so it probably exaggerates differences between layers. The slab's free faces can set its gap. The melt's height is fixed by an assumed volume for each oxide, which the added thickness mostly repeats.", "note": "This is one small glass. Its step scatters from glass to glass by 0.6 to 1.2 V, depending on the layer, so only the mean of many is a prediction. A state's shares are as the DFT code divides it among the atoms, and another division would give other shares.", "zero_of_the_shifts": "The blank only adds HfO₂ to HfO₂, which should shift nothing, yet its vacuum step lies 0.26 ± 0.05 V from that of the stack with no layer, for an unknown cause. So the zero of these shifts is unsure by about that much, and those from the blank were mostly more negative than the measured ones.", "threshold_shift_of_all_cells_V": {"mean": -0.648, "standard_error": 0.08, "cells": 126, "mean_from_the_stack_with_no_layer": -0.387}, "r2SCAN": {"vacuum_step_hafnia_less_silica_eV": -1.821, "slab_gap_eV": 1.147, "highest_filled_state_shares": {"O": 0.95, "Si": 0.02, "Hf": 0.0, "Sr": 0.02, "V": 0.0}, "lowest_empty_state_shares": {"O": 0.28, "Si": 0.0, "Hf": 0.02, "Sr": 0.0, "V": 0.7}, "threshold_shift_V": 0.203, "largest_force_left_eV_per_angstrom": 0.065, "dopants": {"Sr": {"effective_coordination_number": 4.99, "oxygen_bond_angstrom": 2.548, "share_of_its_oxygens_on_Si": 0.73, "share_of_its_oxygens_on_Hf": 0.13}, "V": {"effective_coordination_number": 3.99, "oxygen_bond_angstrom": 1.722, "share_of_its_oxygens_on_Si": 0.12, "share_of_its_oxygens_on_Hf": 0.62}}, "Si_O_Si_bridges": 44, "oxygens_on_one_Si": 8, "O_O_bonds": 0}, "structure_from_the_learned_potentials": {"cell_angstrom": [10.5, 10.5, 30.0], "elements": "O O O O Si O Si O O O O O Si O O Si Si Si O Si Si O O O Si O Si O O Si O O O Si O O O O O Si Si O O Si O O O O O Si Si O O O O O O Si Si O Si O O O Si Si O O Si O O Si O O Hf Hf O O O O O O O O O Hf Hf O Hf O Hf Hf Hf Hf O O Hf O Hf O O O O O O O O Hf Hf O Hf Hf Hf O O O Hf O O O O O O Hf O Hf O O O O O O Hf Hf O O O Hf O O O O Hf Hf Sr O O O O Sr O O V V V O O O O O Sr O V O O Sr", "tags": "1011000011011110101110010000111011011111000100010111010000001110010100101121121211222112121112222122121112122222112222212112111112122121111222121111111111111111111111", "positions_angstrom": [[4.202, 7.802, 10.746], [8.443, 6.073, 8.035], [5.882, 4.152, 12.342], [5.146, 9.892, 12.092], [9.724, 2.888, 8.516], [2.887, 0.908, 8.22], [4.263, 3.494, 7.188], [10.034, 6.24, 6.025], [0.393, 9.799, 10.354], [3.002, 3.978, 15.838], [4.219, 4.968, 6.521], [9.661, 6.69, 10.447], [3.424, 1.832, 9.39], [4.426, 5.131, 10.449], [0.952, 6.277, 13.255], [7.697, 0.242, 6.046], [1.876, 2.656, 11.61], [8.454, 5.959, 6.402], [6.628, 1.438, 11.574], [1.901, 5.541, 12.167], [4.362, 4.285, 11.832], [3.634, 6.554, 8.383], [2.22, 6.694, 6.219], [9.012, 0.395, 11.941], [1.938, 1.7, 7.134], [7.77, 4.581, 5.811], [6.352, 8.117, 6.305], [4.83, 7.526, 6.161], [7.808, 4.862, 10.535], [5.746, 0.297, 10.897], [8.336, 3.019, 12.494], [3.028, 2.708, 6.432], [8.891, 8.803, 9.158], [8.991, 5.582, 9.55], [8.655, 2.882, 7.329], [9.596, 1.768, 9.781], [3.429, 5.278, 12.804], [3.503, 2.896, 11.921], [2.038, 2.212, 10.096], [7.885, 1.43, 12.598], [7.491, 9.409, 8.689], [9.236, 10.458, 5.602], [0.541, 7.594, 8.12], [10.258, 0.757, 10.914], [6.641, 9.567, 5.573], [3.904, 3.24, 8.781], [10.012, 4.357, 9.151], [6.653, 9.849, 9.979], [6.643, 8.289, 7.888], [3.611, 6.483, 10.017], [7.526, 4.412, 12.076], [4.193, 8.123, 13.594], [7.672, 0.173, 7.68], [7.943, 5.377, 13.294], [0.144, 10.117, 7.887], [0.609, 8.67, 5.718], [5.844, 3.1, 7.017], [0.024, 8.908, 8.968], [0.727, 7.261, 6.519], [7.322, 1.73, 5.494], [0.542, 6.146, 14.831], [1.209, 4.082, 11.96], [2.128, 6.284, 10.742], [1.306, 0.767, 5.962], [0.179, 10.134, 6.257], [4.936, 8.237, 12.173], [0.671, 2.4, 7.935], [0.237, 4.694, 15.478], [3.73, 6.478, 6.786], [7.495, 7.1, 5.759], [4.565, 1.003, 10.103], [7.357, 3.101, 6.4], [7.461, 8.646, 20.279], [0.302, 4.295, 18.51], [7.44, 7.137, 24.078], [1.398, 3.807, 20.29], [7.579, 1.906, 20.653], [8.587, 1.887, 24.506], [5.834, 3.937, 15.492], [8.914, 3.638, 22.693], [5.011, 0.095, 18.916], [10.366, 1.956, 20.716], [3.337, 5.383, 24.504], [0.94, 3.634, 22.5], [0.9, 8.886, 24.459], [1.309, 0.234, 20.471], [9.035, 1.803, 19.202], [8.589, 8.885, 24.506], [6.492, 3.724, 20.349], [6.188, 3.639, 22.494], [1.344, 3.511, 16.852], [4.035, 2.01, 19.006], [1.124, 7.136, 20.384], [7.44, 3.637, 24.08], [3.343, 8.89, 24.503], [6.147, 8.888, 24.448], [4.779, 8.889, 22.973], [1.799, 6.834, 15.653], [10.031, 8.887, 22.984], [3.342, 1.887, 24.502], [5.016, 7.395, 18.754], [3.659, 3.637, 22.685], [8.35, 5.917, 17.061], [10.075, 7.195, 18.989], [10.252, 5.317, 20.806], [3.663, 7.138, 22.693], [7.888, 0.2, 18.87], [4.779, 1.889, 22.973], [7.442, 0.136, 24.08], [0.898, 1.888, 24.461], [10.03, 1.888, 22.985], [2.192, 3.636, 24.083], [6.418, 0.162, 20.392], [10.455, 0.058, 18.893], [8.912, 7.14, 22.688], [6.142, 5.388, 24.45], [2.192, 7.137, 24.084], [6.189, 7.136, 22.492], [0.941, 7.14, 22.499], [5.132, 5.326, 20.933], [3.662, 0.14, 22.686], [2.287, 5.552, 20.377], [2.388, 0.312, 18.472], [2.197, 0.136, 24.085], [4.353, 1.934, 14.361], [6.054, 7.035, 20.393], [4.534, 1.819, 16.97], [5.305, 3.492, 18.88], [5.09, 1.82, 20.834], [0.895, 5.391, 24.452], [7.5, 5.634, 20.082], [8.585, 5.39, 24.503], [4.776, 5.386, 22.975], [3.882, 8.929, 19.056], [6.146, 1.89, 24.447], [4.985, 8.912, 20.858], [8.168, 3.54, 18.777], [9.138, 5.351, 18.96], [10.286, 8.962, 20.88], [8.915, 0.137, 22.694], [0.941, 0.136, 22.504], [6.19, 0.136, 22.493], [9.07, 8.992, 19.201], [10.026, 5.39, 22.979], [5.487, 6.13, 14.279], [2.332, 8.924, 20.447], [7.523, 1.12, 14.117], [3.633, 8.878, 16.676], [2.109, 7.672, 18.319], [8.163, 3.485, 15.093], [10.332, 1.964, 17.355], [0.81, 1.476, 12.014], [8.42, 7.373, 16.148], [2.13, 8.181, 16.715], [4.44, 2.934, 15.666], [8.747, 8.657, 17.172], [9.752, 7.154, 14.93], [0.928, 9.482, 16.494], [7.026, 7.75, 15.344], [2.467, 3.256, 18.5], [5.286, 10.232, 14.692], [1.858, 1.531, 16.174], [1.09, 0.56, 17.291], [6.336, 7.474, 12.288], [2.434, 1.903, 20.556], [8.695, 7.607, 12.361]]}, "structure_after_r2SCAN": {"cell_angstrom": [10.5, 10.5, 30.0], "elements": "O O O O Si O Si O O O O O Si O O Si Si Si O Si Si O O O Si O Si O O Si O O O Si O O O O O Si Si O O Si O O O O O Si Si O O O O O O Si Si O Si O O O Si Si O O Si O O Si O O Hf Hf O O O O O O O O O Hf Hf O Hf O Hf Hf Hf Hf O O Hf O Hf O O O O O O O O Hf Hf O Hf Hf Hf O O O Hf O O O O O O Hf O Hf O O O O O O Hf Hf O O O Hf O O O O Hf Hf Sr O O O O Sr O O V V V O O O O O Sr O V O O Sr", "tags": "1011000011011110101110010000111011011111000100010111010000001110010100101121121211222112121112222122121112122222112222212112111112122121111222121111111111111111111111", "positions_angstrom": [[4.211, 7.838, 10.732], [8.443, 6.073, 8.035], [5.95, 4.211, 12.321], [5.172, 9.932, 12.079], [9.724, 2.888, 8.516], [2.887, 0.908, 8.22], [4.263, 3.494, 7.188], [10.034, 6.24, 6.025], [0.416, 9.809, 10.35], [3.292, 4.219, 15.575], [4.219, 4.968, 6.521], [9.726, 6.705, 10.408], [3.421, 1.839, 9.386], [4.525, 5.172, 10.414], [1.074, 6.437, 13.136], [7.697, 0.242, 6.046], [1.91, 2.697, 11.606], [8.454, 5.959, 6.402], [6.671, 1.467, 11.552], [1.976, 5.574, 12.115], [4.433, 4.332, 11.796], [3.634, 6.554, 8.383], [2.22, 6.694, 6.219], [9.056, 0.428, 11.926], [1.938, 1.7, 7.134], [7.77, 4.581, 5.811], [6.352, 8.117, 6.305], [4.83, 7.526, 6.161], [7.822, 4.922, 10.501], [5.767, 0.335, 10.886], [8.396, 3.079, 12.427], [3.028, 2.708, 6.432], [8.889, 8.817, 9.187], [9.021, 5.604, 9.527], [8.655, 2.882, 7.329], [9.614, 1.781, 9.789], [3.5, 5.329, 12.749], [3.544, 2.956, 11.867], [2.036, 2.233, 10.092], [7.948, 1.493, 12.553], [7.491, 9.409, 8.689], [9.236, 10.458, 5.602], [0.541, 7.594, 8.12], [10.306, 0.779, 10.905], [6.641, 9.567, 5.573], [3.904, 3.24, 8.781], [10.012, 4.357, 9.151], [6.655, 9.868, 9.972], [6.643, 8.289, 7.888], [3.666, 6.5, 9.996], [7.581, 4.483, 12.043], [4.269, 8.147, 13.574], [7.672, 0.173, 7.68], [8.042, 5.452, 13.244], [0.144, 10.117, 7.887], [0.609, 8.67, 5.718], [5.844, 3.1, 7.017], [0.024, 8.908, 8.968], [0.727, 7.261, 6.519], [7.322, 1.73, 5.494], [0.725, 6.434, 14.713], [1.248, 4.117, 12.006], [2.179, 6.248, 10.664], [1.306, 0.767, 5.962], [0.179, 10.134, 6.257], [4.974, 8.275, 12.139], [0.671, 2.4, 7.935], [0.445, 4.994, 15.394], [3.73, 6.478, 6.786], [7.495, 7.1, 5.759], [4.569, 1.029, 10.111], [7.357, 3.101, 6.4], [7.811, 9.028, 20.052], [0.582, 4.565, 18.327], [7.808, 7.519, 23.837], [1.738, 4.172, 20.06], [7.927, 2.285, 20.428], [8.956, 2.269, 24.265], [6.116, 4.049, 15.348], [9.282, 4.02, 22.452], [5.346, 0.45, 18.704], [10.714, 2.323, 20.488], [3.706, 5.765, 24.263], [1.308, 4.016, 22.259], [1.269, 9.268, 24.218], [1.647, 0.594, 20.23], [9.373, 2.196, 18.979], [8.957, 9.267, 24.265], [6.812, 4.09, 20.085], [6.557, 4.021, 22.253], [1.644, 3.804, 16.639], [4.36, 2.366, 18.776], [1.457, 7.506, 20.143], [7.808, 4.019, 23.839], [3.712, 9.272, 24.262], [6.516, 9.27, 24.206], [5.148, 9.271, 22.732], [1.998, 7.13, 15.499], [10.4, 9.269, 22.743], [3.711, 2.269, 24.261], [5.399, 7.781, 18.491], [4.027, 4.019, 22.444], [8.566, 6.292, 16.91], [10.409, 7.562, 18.729], [10.602, 5.713, 20.573], [4.032, 7.52, 22.452], [8.23, 0.589, 18.648], [5.147, 2.271, 22.732], [7.811, 0.518, 23.838], [1.267, 2.27, 24.22], [10.399, 2.27, 22.744], [2.561, 4.018, 23.842], [6.77, 0.536, 20.153], [10.782, 0.422, 18.649], [9.28, 7.522, 22.447], [6.511, 5.77, 24.209], [2.561, 7.519, 23.843], [6.558, 7.518, 22.251], [1.31, 7.522, 22.258], [5.482, 5.703, 20.678], [4.031, 0.522, 22.445], [2.619, 5.923, 20.122], [2.696, 0.663, 18.22], [2.566, 0.519, 23.844], [4.612, 2.094, 14.158], [6.416, 7.41, 20.154], [4.75, 2.011, 16.768], [5.639, 3.829, 18.596], [5.443, 2.211, 20.593], [1.263, 5.773, 24.21], [7.857, 6.006, 19.874], [8.954, 5.772, 24.262], [5.145, 5.769, 22.734], [4.233, 9.28, 18.817], [6.515, 2.272, 24.206], [5.329, 9.269, 20.62], [8.468, 3.913, 18.543], [9.47, 5.715, 18.739], [10.634, 9.338, 20.632], [9.284, 0.519, 22.453], [1.31, 0.518, 22.263], [6.559, 0.518, 22.252], [9.401, 9.363, 18.951], [10.395, 5.772, 22.738], [5.651, 6.25, 14.254], [2.68, 9.292, 20.204], [7.642, 1.197, 14.085], [3.941, 9.194, 16.43], [2.446, 8.012, 18.1], [8.432, 3.598, 14.991], [10.629, 2.288, 17.102], [0.851, 1.508, 12.021], [8.607, 7.716, 15.967], [2.433, 8.495, 16.492], [4.69, 3.106, 15.449], [8.933, 9.027, 16.962], [9.939, 7.448, 14.774], [1.216, 9.774, 16.273], [7.203, 8.023, 15.146], [2.798, 3.629, 18.272], [5.49, 10.352, 14.595], [2.117, 1.832, 15.912], [1.389, 0.859, 17.052], [6.392, 7.538, 12.205], [2.78, 2.254, 20.324], [8.747, 7.728, 12.237]]}, "run_times": ["melt and quench of 2 cells with the learned potential PET-MAD, 64 runs (166 atoms): 2,007 to 5,670 s each on 4 vCPUs (AMD EPYC, Intel Xeon).", "r²SCAN relaxation, 128 runs (166 atoms): 115 to 1,144 s each on 16 vCPUs (AMD EPYC, Intel Xeon).", "HSE06 single point, 4 runs (166 atoms): 723 to 1,045 s each on 16 vCPUs (AMD EPYC, Intel Xeon)."]}